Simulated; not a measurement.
{"formula": "Nb8Co", "space_group": "I4/mmm", "property": "relaxed structure and formation energy", "method": {"name": "r²SCAN", "program": "dft", "known_error": "On magnetic metals in our tests, it missed measured formation enthalpies by 0.08 eV per atom and volumes by 2% on average. Its competing phases and elements may have used any of our builds. Put on one zero, their energies agreed within 0.13 meV per atom in nine of ten, but about one magnetic run in fifty ended in another state."}, "notes": ["A learned potential took the relaxation's first steps, and DFT finished it. No distortion of lower symmetry was looked for, except any that an order of spins or orbitals brings, so the crystal may be unstable against one.", "The hull is built from a list of measured and predicted phases of these elements, in the same method. Most of those were relaxed by a learned potential and then loosely by DFT, which in a few left the potential's cell as it was.", "In our tests the cohesive energies of 22 transition metals missed by 0.4 eV per atom on average, and a compound carries its elements' errors in proportion.", "The states at the Fermi level are averaged over about 0.1 eV.", "A label such as Nb1 counts that element's sites, in the structure's order.", "The formation energy is relative to bcc Nb and ferromagnetic fcc Co (lower in r²SCAN than its usual form).", "Our list of phases has no other structure of this formula, so none was compared.", "r²SCAN puts the magnetic metals Cr, Fe and Co too low in energy beside many of their compounds, so one that has been made can seem unstable, most of all where that element is among its competing phases. In our tests, the formation energies of CoSb, Co₂P, Zr₂Co, HfCo₂, FeGe, FeSi and Cr₃Si lay about 0.1 to 0.2 eV per atom above measured ones, but those of Pt's alloys with Cr or Fe (CrPt₃, FePt, FePt₃ and Fe₃Pt) lay about as far below.", "r²SCAN can give a metal moments that are too large, or that the real one lacks, and can choose the wrong order."], "caution": "Some of these results are doubtful; see the notes after them.", "values": {"formation_energy_eV_per_atom": -0.01, "energy_above_hull_meV_per_atom": 21, "cohesive_energy_eV_per_atom": 6.25, "band_gap_eV": 0.0, "states_at_fermi_level_per_eV_per_atom": 0.89, "unenhanced_sommerfeld_coefficient_mJ_per_K2_per_mol_of_atoms": 2.11, "density_g_per_cm3": 8.59, "volume_Å3_per_atom": 17.24, "magnetic_order": "antiferromagnetic", "kind_of_order_is_decided_in_this_method": false, "net_moment_μB_per_formula_unit": 0.0, "dimensions_of_bonding": 3, "is_polar": false, "nearest_neighbours_Å": {"Nb–Co": 2.76, "Nb–Nb": 2.8}, "neighbours": {"Nb1": "2 Co at 2.76 Å and 12 Nb at 2.80 to 3.30 Å", "Nb2": "13 Nb (8 at 2.80 to 2.87 and 5 at 3.29 to 3.31 Å) and 1 Co at 3.19 Å", "Co": "12 Nb (8 at 2.76 and 4 at 3.19 Å)"}, "shortest_distances_of_other_pairs_Å": {"Co–Co": 3.3}, "lowest_mixture_of_other_formulas": [{"formula": "Nb", "share_of_atoms": 0.667}, {"formula": "Nb2Co", "space_group": "I4/mcm", "share_of_atoms": 0.333, "formation_energy_eV_per_atom": -0.094, "structure_is_by_analogy": true}], "energy_above_that_mixture_meV_per_atom": 21}, "structure": {"cell": {"a": 9.696, "c": 3.3}, "sites": [["Nb", "8h", 0.3389, 0.3389, 0], ["Nb", "8i", 0.3291, 0, 0], ["Co", "2a", 0, 0, 0]], "relaxed_in": "r²SCAN", "before_relaxation": {"source": "a guess, made by putting other elements into a known structure and scaling its cell", "space_group": "I4/mmm", "cell": {"a": 9.657, "c": 3.329}, "sites": [["Nb", "8h", 0.3382, 0.3382, 0], ["Nb", "8i", 0.3306, 0, 0], ["Co", "2a", 0, 0, 0]]}}, "notes_on_the_results": {"notes": ["The magnetic order is undecided, since the lowest states are too close to rank with confidence.", "In its magnetic order, a distortion strains the crystal by up to 0.3%, which is averaged out in the structure that is given."]}, "run_times": {"relaxation_and_ground_state": ["The learned potential PET-OMat, first guess at the structure, which DFT may not use (9 atoms): 8 s on 4 vCPUs (Intel Xeon).", "r²SCAN single point, 6 runs (9 atoms): from 9 s (81 k-points, spin-polarised) to 36 s (648 k-points, spin-polarised) on 4 vCPUs, summing to 1.9 min.", "r²SCAN single point, 10 runs (spin-polarised): from 10 s (18 atoms, 160 k-points, light settings) to 96 s (36 atoms, 192 k-points) on 16 vCPUs, summing to 5.4 min.", "r²SCAN relaxation, 6 runs (spin-polarised): from 9 s (9 atoms, 375 k-points, 5 steps) to 3.3 min (36 atoms, 192 k-points, 4 steps) on 16 vCPUs, summing to 6.3 min.", "r²SCAN single point with band energies (18 atoms, 384 k-points, bands at 153 k-points, spin-polarised): 52 s on 16 vCPUs (AMD EPYC).", "Together these used 3.5 vCPU-hours."]}}